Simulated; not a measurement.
{"formula": "Mg5Au6Ga", "space_group": "Immm", "property": "electric field gradients and quadrupole couplings", "method": {"name": "r²SCAN", "program": "dft", "known_error": "In our tests on 74 crystals, 83 quadrupole couplings of various elements lay typically 10% from the measured ones, and within 25% four times in five, though small ones can be far off."}, "notes": ["Spin–orbit coupling is left out, which can move the gradients at and beside Au. In our tests it moved some heavy elements' by next to nothing, and Bi's in Bi₂Se₃ by over half."], "caution": "Some of these results are doubtful; see the notes after them.", "structure": {"cell": {"a": 4.569, "b": 6.642, "c": 13.703}, "sites": [["Mg", "2a", 0, 0, 0], ["Mg", "4i", 0, 0, 0.3279], ["Mg", "4j", 0.5, 0, 0.1647], ["Au", "4h", 0, 0.2413, 0.5], ["Au", "8l", 0, 0.2561, 0.1637], ["Ga", "2d", 0.5, 0, 0.5]], "relaxed_in": "r²SCAN", "starting_structure": "a calculated one from the Alexandria database"}, "values": {"sites": null}, "ground_state": {"method": "r²SCAN", "program": "dft", "energy_above_hull_meV_per_atom": 19, "magnetic_order": "none"}, "notes_on_the_results": {"notes": ["The gradients are for atoms at rest. Vzz is the tensor's principal value of largest size, in 10²¹ V/m², and η its asymmetry. C_Q is the size of eQVzz/h, for ¹⁹⁷Au, which has spin 3/2 and Q = +547 mb (Stone, IAEA, INDC(NDS)-0833, 2021). A site's number counts its element's sites in the structure's order. None is given as a value, since a gradient at Au didn't settle.", "At Au1, Vzz = +3.02 along b and η = 0.90, so ¹⁹⁷Au has C_Q = 39.9 MHz and its NQR line at 22.5 MHz. A coarser mesh of k-points changes it by 23%.", "The gradient at Au2 didn't settle, since its Vzz of about −1.74 changes by 0.51 on a coarser mesh of k-points.", "By Löwdin's projections, Au1's d orbitals hold 9.78 electrons, and dxy + dx²−y² − (dxz + dyz)/2 − dz² is −0.01, with z along the axis of Vzz. These counts move charge from anions to cations, so they compare only between sites with like neighbours, and to about 0.03 electron. A positive imbalance makes Vzz more positive, but uneven p orbitals, which aren't counted, often outweigh it.", "Vzz at other sites: Mg1 +0.41, Mg2 +0.22 (with η = 0.84, so of unsure sign), Mg3 +0.07, Ga +0.99.", "At another element's site that isn't called unsure, a coarser mesh of k-points may change the gradient by up to a quarter, or by 0.04 × 10²¹ V/m² where it is small."]}, "run_times": {"this_property": ["r²SCAN single point with electric field gradients, 2 runs (12 atoms, 800 eV cutoff): 21 s (432 k-points) and 38 s (960 k-points) on 16 vCPUs (AMD EPYC).", "r²SCAN single point (12 atoms, 432 k-points): 13 s on 16 vCPUs (AMD EPYC).", "Together these used 19 vCPU-minutes."]}}